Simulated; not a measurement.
{"formula": "Cu2CdGeS4", "space_group": "Pmn2_1", "property": "relaxed structure and formation energy", "method": {"name": "r²SCAN", "program": "dft", "known_error": "On compounds other than oxides and halides in our tests, it missed measured formation enthalpies by 0.06 eV per atom and volumes by 1.6% on average. Its competing phases and elements may have used one too. Put on one zero, their energies agreed within 0.13 meV per atom in nine of ten, but about one magnetic run in fifty ended in another state."}, "notes": ["A learned potential took the relaxation's first steps, and DFT finished it. No distortion of lower symmetry was looked for, except any that an order of spins or orbitals brings, so the crystal may be unstable against one.", "The hull is built from a list of measured and predicted phases of these elements, in the same method. Most of those were relaxed by a learned potential and then loosely by DFT, which in a few left the potential's cell as it was.", "In our tests the cohesive energies of 22 transition metals missed by 0.4 eV per atom on average, and a compound carries its elements' errors in proportion.", "A label such as S1 counts that element's sites, in the structure's order.", "The formation energy is relative to fcc Cu, hcp Cd, diamond Ge and orthorhombic S₈.", "Our list of phases has no other structure of this formula, so none was compared.", "r²SCAN puts Cu's and Ag's filled d levels too high, so such a compound's gap is typically 0.6 to 1.1 eV too narrow, and can close."], "values": {"formation_energy_eV_per_atom": -0.521, "energy_above_hull_meV_per_atom": 0, "cohesive_energy_eV_per_atom": 3.59, "band_gap_eV": 0.81, "gap_is_direct": true, "least_direct_gap_eV": 0.81, "density_g_per_cm3": 4.62, "volume_Å3_per_atom": 19.79, "magnetic_order": "none", "dimensions_of_bonding": 3, "is_polar": true, "nearest_neighbours_Å": {"Ge–S": 2.24, "Cu–S": 2.29, "Cd–S": 2.54}, "neighbours": {"Cu": "4 S (2 at 2.29 and 2 at 2.31 Å) [CuS₄ tetrahedron, angles 103 to 115°]", "Cd": "4 S (1 at 2.54 and 3 at 2.55 Å) [CdS₄ tetrahedron]", "Ge": "4 S (2 at 2.24 and 2 at 2.25 Å) [GeS₄ tetrahedron, angles 104 to 112°]", "S1": "1 Ge at 2.25 Å, 2 Cu at 2.31 Å and 1 Cd at 2.55 Å", "S2": "1 Ge at 2.25 Å, 2 Cu at 2.29 Å and 1 Cd at 2.54 Å", "S3": "1 Ge at 2.24 Å, 2 Cu at 2.29 and 2.31 Å and 1 Cd at 2.55 Å"}, "shortest_distances_of_other_pairs_Å": {"Cu–Cd": 3.71, "Cu–Ge": 3.76, "Cd–Ge": 3.82, "Cu–Cu": 3.84}, "lowest_mixture_of_other_formulas": [{"formula": "Cu5Ge2S7", "space_group": "C2", "share_of_atoms": 0.7, "formation_energy_eV_per_atom": -0.427, "structure_is_by_analogy": true}, {"formula": "CdS", "space_group": "P6_3mc", "share_of_atoms": 0.2, "formation_energy_eV_per_atom": -0.81, "structure_is_from": "the Materials Project"}, {"formula": "Cd2GeS4", "space_group": "I-42m", "share_of_atoms": 0.087, "formation_energy_eV_per_atom": -0.64, "structure_is_by_analogy": true}, {"formula": "Ge", "share_of_atoms": 0.013}], "energy_above_that_mixture_meV_per_atom": -4}, "measured": ["Measured at an unlisted temperature: a = 7.692 Å, b = 6.555 Å and c = 6.299 Å (Parthé et al., Acta Crystallographica B 25, 1164, 1969; COD 2107119). The relaxed volume is 0.3% smaller. In the measured cell, the relaxed fractional coordinates put every atom within 0.07 Å of its measured place.", "The measured band gap is 2.05 eV, at 290 K, by optical absorption, on a single crystal, taken here to be of the form with space group Pmn2_1 (quoted by Berarma et al., Semiconductor Science and Technology, 2016).", "A measured gap includes the effects of vibrations and of spin–orbit coupling, which usually narrow it, and an optical one is lower again by the exciton's binding. Where the gap is indirect, a value that isn't said to be direct or indirect may be the lowest direct gap.", "Measured: band gap 2.05 eV (orthorhombic).", "Measured: band gap 2.0 eV (wurtz-stannite, 300 K, average or recommended value).", "Measured: band gap 2.05 eV (orthorhombic wurtzite-like, quoted from earlier experiment).", "Measured: density 4.6 g/cm³ (orthorhombic, from X-ray cell).", "Measured: density 4.6 g/cm³ (orthorhombic, calculated from X-ray cell).", "Measured: density 4.6067 g/cm³ (orthorhombic, from X-ray cell).", "Measured: volume 19.85 Å³/atom (diffraction)."], "structure": {"cell": {"a": 7.698, "b": 6.536, "c": 6.293}, "sites": [["Cu", "4b", 0.2494, 0.172, 0], ["Cd", "2a", 0, 0.3423, 0.498], ["Ge", "2a", 0, 0.6776, 0.9958], ["S", "2a", 0, 0.3451, 0.9027], ["S", "2a", 0, 0.7047, 0.3523], ["S", "4b", 0.2304, 0.8449, 0.863]], "relaxed_in": "r²SCAN", "before_relaxation": {"source": "a measured one from the Crystallography Open Database", "space_group": "Pmn2_1", "cell": {"a": 7.692, "b": 6.555, "c": 6.299}, "sites": [["Cu", "4b", 0.248, 0.176, 0], ["Cd", "2a", 0, 0.348, 0.495], ["Ge", "2a", 0, 0.679, 0.99], ["S", "2a", 0, 0.351, 0.894], ["S", "2a", 0, 0.699, 0.338], ["S", "4b", 0.226, 0.844, 0.859]]}}, "notes_on_the_results": {"notes": ["Through its 4 S, Cu shares corners with 4 Cu (Cu–S–Cu 112 to 115°), 4 Cd and 4 Ge. Through its 4 S, Cd shares corners with 8 Cu and 4 Ge. Through its 4 S, Ge shares corners with 8 Cu and 4 Cd.", "The relaxed crystal is itself among the listed phases, one from the Materials Project, and the Materials Project or the COD lists a sample in its space group.", "No moments survive from a start with parallel spins.", "The band gap is direct, at Γ."]}, "run_times": {"relaxation_and_ground_state": ["r²SCAN single point (16 atoms, 36 k-points, spin-polarised): 7 s on 16 vCPUs (AMD EPYC).", "r²SCAN single point, 2 runs (16 atoms): 37 s (120 k-points) and 46 s (128 k-points) on 4 vCPUs (Intel Xeon 6975P-C).", "r²SCAN relaxation (16 atoms, 72 k-points, 4 steps): 25 s on 4 vCPUs (AMD EPYC 9R45).", "r²SCAN single point with band energies, 2 runs (16 atoms, 72 k-points): 19 s (bands at 4 k-points) and 41 s (bands at 95 k-points) on 4 vCPUs (AMD EPYC 9R45).", "Together these used 13 vCPU-minutes."]}}